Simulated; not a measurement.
{"formula": "CsCl", "space_group": "Pm-3m", "property": "sound speeds, the Debye temperature, and rough estimates of the thermal conductivity", "method": {"name": "Christoffel's equation for sound, starting from the crystal as relaxed in r²SCAN+D3", "program": "dft", "run_in": "r²SCAN+D3", "by_quantity": ["Debye temperature, longitudinal speed of sound, transverse speed of sound: r²SCAN+D3, from the elastic constants"], "in_general": "The elastic constants, from strained cells in the ground state's own method, give the speeds and the Debye temperature. Cahill's model gives the conductivity of a glass, and Slack's formula a rough one for the crystal, with no scattering calculated and the anharmonicity guessed from Poisson's ratio. In our test on 51 measured crystals, with r²SCAN's elastic constants, Slack's was typically off by a factor of 2.6, either way. The ground state's own program gives the stresses. Our own scripts fit the elastic constants to them, and apply the published formulas."}, "structure": {"cell": {"a": 4.107}, "sites": [["Cs", "1a", 0, 0, 0], ["Cl", "1b", 0.5, 0.5, 0.5]], "relaxed_in": "r²SCAN+D3", "starting_structure": "a measured one from the Crystallography Open Database"}, "values": {"longitudinal_sound_speed_of_a_polycrystal_in_km/s": 2.97, "shear_sound_speed_of_a_polycrystal_in_km/s": 1.72, "Debye_mean_of_the_sound_speeds_in_km/s": 1.9, "highest_sound_speed_in_any_direction_in_km/s": 3.1, "lowest_sound_speed_in_any_direction_in_km/s": 1.62, "acoustic_impedance_of_a_polycrystal_in_MRayl": 12.0, "Debye_temperature_from_the_elastic_constants_in_K": 174, "least_lattice_thermal_conductivity_at_300_K_by_Cahill's_model_in_W/(m_K)": 0.33, "lattice_thermal_conductivity_at_300_K_by_Slack's_formula_in_W/(m_K)": 4.3}, "notes_on_the_results": {"notes": ["Sound, from the elastic constants by the DFT code's r²SCAN+D3: in a polycrystal 2.97 km/s lengthwise and 1.72 in shear, from a bulk modulus of 19.8 GPa, a shear modulus of 11.9 GPa and a density of 4.04 g/cm³. Its acoustic impedance is 12.0 MRayl.", "The three waves' speeds in km/s are 3.10, 1.62 and 1.62 along a. Over all directions they range from 1.62 to 3.10.", "Debye temperature: 174 K, from a mean speed of 1.90 km/s, which is over the single crystal's directions and weights the slowest waves most.", "Cahill's model gives 0.33 W/(m K) at 300 K for the conductivity that its lattice would have as a glass, which is roughly the least that it could have.", "Slack's formula gives 4.3 W/(m K) at 300 K, for 2 atoms in the primitive cell and a Grüneisen parameter of 1.49, which is only guessed from Poisson's ratio, 0.25. No scattering of phonons was calculated."]}, "run_times": {"this_calculation": ["r²SCAN+D3 relaxation in a fixed cell for the elastic constants, 2 runs (2 atoms, 256 k-points, 1 step): 2 to 4 s each on 4 vCPUs (Intel Xeon)."]}}